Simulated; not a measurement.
{"material": "amorphous Ni₅₉Ti₂₅Nb₉Zr₇", "family": "amorphous metals", "design": {"base": "Ni", "second": "Nb", "second_percent": 9, "third": "Ti", "third_percent": 25, "fourth": "Zr", "fourth_percent": 7}, "nominal_atomic_percent": {"Nb": 9.0, "Ni": 59.0, "Ti": 25.0, "Zr": 7.0}, "method": "The learned potential PET-MAD-S 1.6 cooled 6 melts of about 100 atoms (starting temperature 1800 to 2200 K) at 14 to 17 K/ps, with its pressure corrected to DFT's, to 45% of their starting temperature, and then to 300 K in a few ps. r²SCAN then relaxed each glass's atoms and volume at 0 K. So fast a quench leaves more disorder than a real glass has, and the composition may really crystallise or unmix. VASP then calculated the cells in r²SCAN at one k-point, without spin. A cell counts as relaxed if no force is over 0.15 eV/Å. A learned potential proposes how the ions follow a strain, and directions in which it slides are pinned. That can leave one cell's modulus a fifth too high. The moduli are Voigt's averages, an upper bound. Neighbours are counted within the mean of their solid-angle shells, and their means are over the atoms. The mean bond length averages each kind of bond's median. In the list of neighbours alone, the pairs of Nb, Ti and Zr with any metal are instead counted up to the first minimum in each pair's radial distribution function, pooled over our metallic glasses: 3.90 Å for Nb–Nb, 3.58 Å for Nb–Ni, 3.94 Å for Nb–Ti, 4.14 Å for Nb–Zr, 3.56 Å for Ni–Ti, 3.74 Å for Ni–Zr, 3.84 Å for Ti–Ti, 4.06 Å for Ti–Zr and 4.18 Å for Zr–Zr. Those minima are broad, and cutoffs that were 0.1 Å shorter would lower the count around Nb by 3%, Ti by 3% and Zr by 3%. The longest of those pairs needn't touch. The solid-angle shells leave out a large atom's furthest neighbours, so the mean coordination number is under this list's average of 13.4, and the mean bond length is shorter than it would be over this list's pairs. Counts up to those minima weren't in the check against measurements. The formation energy is from the elements' crystals and molecules, whose runs had their own cutoff and k-meshes, with no correction.", "check_against_measurements": {"summary": "Against measurements on amorphous metals, this method's mean error, and its root-mean-square error in a change, were: density 3% high and 9% (31 cases); Young's modulus 9% low and 17% (58 cases, and 2 with no value). Over amorphous materials of all sorts, they were 1% high and 2% for 50 bond lengths, and 1% high and 13% for 53 coordination numbers. No formation energy or thermal conductivity was compared. Magnetisations were compared almost only for alloys rich in Fe, Co and Ni. The spins start parallel, so a dilute alloy can keep a moment here and really be no ferromagnet, as Co₄₅Y₅₅ did, with 0.12 T.", "properties": {"density": {"bar": "missed, with an error in a change of 9%, against a bar of 5.5% and 80% for predicting no change", "least_change_taken_as_resolved": "10%"}, "Young's modulus": {"bar": "missed, with an error in a change of 17% (20% among films), against a bar of 11% and 81% for predicting no change", "least_change_taken_as_resolved": "22%"}}}, "density_g_per_cm3": {"mean": 7.568, "standard_error": 0.013, "cells": 6}, "youngs_modulus_gpa": null, "mean_coordination": {"mean": 12.203, "standard_error": 0.036, "cells": 6}, "mean_bond_length_angstrom": {"mean": 2.677, "standard_error": 0.004, "cells": 6}, "formation_energy_ev_per_atom": {"mean": -0.268, "standard_error": 0.003, "cells": 6}, "reuss_lower_bound_on_youngs_modulus_gpa": null, "neighbours": {"Nb": {"Nb": {"number": 1.296, "median_distance_angstrom": 3.149}, "Ni": {"number": 8.833, "median_distance_angstrom": 2.649}, "Ti": {"number": 4.259, "median_distance_angstrom": 3.107}, "Zr": {"number": 1.37, "median_distance_angstrom": 3.242}}, "Ni": {"Nb": {"number": 1.347, "median_distance_angstrom": 2.649}, "Ni": {"number": 5.395, "median_distance_angstrom": 2.553}, "Ti": {"number": 3.814, "median_distance_angstrom": 2.595}, "Zr": {"number": 1.186, "median_distance_angstrom": 2.766}}, "Ti": {"Nb": {"number": 1.533, "median_distance_angstrom": 3.107}, "Ni": {"number": 9.0, "median_distance_angstrom": 2.595}, "Ti": {"number": 3.507, "median_distance_angstrom": 3.084}, "Zr": {"number": 1.26, "median_distance_angstrom": 3.253}}, "Zr": {"Nb": {"number": 1.762, "median_distance_angstrom": 3.242}, "Ni": {"number": 10.0, "median_distance_angstrom": 2.766}, "Ti": {"number": 4.5, "median_distance_angstrom": 3.253}, "Zr": {"number": 1.095, "median_distance_angstrom": 3.323}}}, "notes_on_the_results": {"why_null": "Values of youngs_modulus_gpa and reuss_lower_bound_on_youngs_modulus_gpa that aren't known to be sound are left out."}, "run_times": ["melt and quench on the learned potential PET-MAD-S 1.6 (with VASP's single points, to correct its pressure), 6 runs (98 to 102 atoms): 6,911 to 7,664 s each on 4 vCPUs (AMD EPYC).", "r²SCAN relaxation in VASP, 6 runs (98 to 102 atoms): 960 to 3,736 s each on 16 vCPUs (AMD EPYC, Intel Xeon).", "r²SCAN elastic constants in VASP, 6 runs (98 to 102 atoms): 1,826 to 4,716 s each on 16 vCPUs (AMD EPYC, Intel Xeon)."]}